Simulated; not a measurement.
{"stack_from_the_bottom_up": "Rh(111) | NiSi(010)", "subject": "The electrical resistance and the adhesion of a clean, sharp join of two conductors, as at the floor of a via in a chip's wiring.", "series": ["Sharp joins with Rh(111) (what changes is the other conductor, and with it the match of the lattices)", "Sharp joins with NiSi(010) (what changes is the other conductor, and with it the match of the lattices)"], "method": {"structure": "Plane-wave PAW r²SCAN in our DFT code, at 0 K, with a smooth cutoff centred on 480 eV and no spin–orbit coupling. The slab has 257 atoms and 143 Å², with vacuum beyond it and a dipole correction. Its crystals share one plane lattice, at which each bulk was relaxed along the normal. Each lead's outer planes keep that bulk's spacing, and the upper ones move as one block. The rest was relaxed with 8 k-points in the plane and 0.2 eV of Gaussian smearing, without spin.", "search": "The learned potentials PET-MAD-XS and PET-MAD proposed forms, in 855 relaxations and short anneals. Those varied each crystal's translation and twin, and the number of each lead's atoms at its face (by whole formula units), which come from or go to its bulk. The first, independent searches ended 0.00 and 0.03 J/m² over PET-MAD's lowest, and others went on from their forms, so a lower one may well exist. r²SCAN relaxed 6 forms, and the lowest that kept both leads' crystals whole is given, whose start PET-MAD had put 0.01 J/m² over its own. The faces, their terminations and orientation, and the repeat were chosen, and not searched. The interfaces were kept sharp, so mixing and reaction weren't tried.", "resistance": "Landauer transmission at zero bias between two semi-infinite perfect crystals, from plane-wave PAW DFT in our DFT code, in r²SCAN, PBEsol and LAK (the meta-GGA of Lebeda, Aschebrock and Kümmel), all on one structure. The junction's potential comes from a slab of 492 atoms, with about 15 Å or more of each crystal, k-points that span 38 Å or more, a Gaussian smearing of 0.1 eV and no search for lower electronic states. Each crystal's potential comes from a bulk run of its own. The plane waves fade out smoothly around 480 eV in r²SCAN, 360 eV in PBEsol and 570 eV in LAK. The conductance per area, G, is averaged over the electrons' energies at 300 K, with the atoms at rest, and is summed over 34 inequivalent k-points in r²SCAN, on a fixed mesh of 8×8. With G₁ and G₂ the perfect crystals' ballistic conductances, the specific resistance is 1/G − (1/G₁ + 1/G₂)/2, a formula that takes the arriving electrons' directions to be randomised. 1 fΩ m² is 10⁻¹⁵ Ω m².", "adhesion": "The work of adhesion parts two materials. A bare lead is left with a perfect, pure face, for which any atoms come from or go to its bulk. Each half keeps the stack's plane lattice, and was shaken and relaxed by r²SCAN, with no search for reconstructions. The energies are single points with 12 k-points and 0.15 eV of smearing, extrapolated to none, each with a search for lower electronic states, which tries other magnetic orders in r²SCAN only. PBEsol and RPBE use r²SCAN's structures, scaled evenly to their own mean volume of the two leads."}, "checks_and_errors": {"resistance": "This method missed its lab check. On sharp joins of 27 pairs of elemental metals, the main method differed from the resistances measured in cold, mostly sputtered multilayers by a factor of 1.8 on average, with 16 too high, and several off by over threefold. A magnet counted by a quarter of the sum of its two spins' resistances. Without the 4 pairs that mix most in those samples the mean factor was 1.6. Where two pairs' measurements differ by over 75%, it ordered them rightly 83% of the time. Through a layer of h-BN it was many orders of magnitude under the one measurement, whose transferred sheet may not have been in clean contact. We found no usable measurement for a conducting liner, a residue or a compound's join. As a second code, SIESTA with TBtrans repeated 88 of our smaller junctions in PBEsol, on the same structures and by the same formula. Of those, 53 had a liner or residue, and 81 were drawn at random. It gave no result on 2 more. It hadn't finished 2 more. Our DFT code's whole resistance differed from SIESTA's by a median 1.9%, and by at most 17%.", "adhesion": "Works of adhesion missed our lab check, on 12 similar pairs, nearly all with Cu. Clean cells at 0 K differed from the measurements, most of which were made hot, by 99% of their size on average (10 too high).", "our_tests_of_these_stacks": "In 12 stacks, longer leads with refined k-points moved the resistance by under 4%, but by 9% through graphene. In eight, denser k-points moved the work by under 1%. Relaxing 4 Å more of each lead moved the work by up to 3%, and the resistance by up to 4% in six joins and by 5, 9 and 21% through three crystalline films. In 12 joins drawn at random, a search of twice the effort from another seed found a form over 0.01 J/m² lower once, by 0.02 J/m². Another orientation can change both values far more. ", "limits": "A real join is often rough, mixed or contaminated. A small repeat has no widely spaced misfit dislocations, and fixes the crystals' orientation and strain."}, "layers_in_r²SCAN": {"lower Rh": {"crystal": "fcc", "surface_cells": 23, "principal_strains_in_the_plane_percent": [-0.1, -0.4], "strain_along_the_normal_percent": 0.1}, "upper NiSi": {"crystal": "MnP type", "axes_of_its_indices_A": [5.1, 3.3, 5.6], "surface_cells": 5, "principal_strains_in_the_plane_percent": [0.4, 0.1], "strain_along_the_normal_percent": -0.4, "least_angle_between_its_closest_rows_and_those_of_the_crystal_below_deg": 3}, "atoms_added_to_the_lower_and_the_upper_lead's_perfect_face": [0, 2]}, "resistance": {"by_method": {"r²SCAN": {"specific_resistance_fOhm_m2": 1.16, "conductance_per_fOhm_m2": 0.4423, "perfect_crystal's_ballistic_conductance_per_fOhm_m2": {"lower Rh": 2.22, "upper NiSi": 0.568}, "percent_of_channels_reflected": {"lower Rh": 80.1, "upper NiSi": 22.2}, "percent_that_must_reflect_for_want_of_a_channel_at_the_same_wavevector_of_this_cell": {"lower Rh": 74.0, "upper NiSi": 0.0}, "change_in_the_resistance_on_every_other_k_point_percent": 0.9}, "PBEsol": {"specific_resistance_fOhm_m2": 1.13, "conductance_per_fOhm_m2": 0.4491, "perfect_crystal's_ballistic_conductance_per_fOhm_m2": {"lower Rh": 2.2, "upper NiSi": 0.577}, "percent_of_channels_reflected": {"lower Rh": 79.6, "upper NiSi": 22.1}, "percent_that_must_reflect_for_want_of_a_channel_at_the_same_wavevector_of_this_cell": {"lower Rh": 74.0, "upper NiSi": 0.0}, "change_in_the_resistance_on_every_other_k_point_percent": 0.7}, "LAK": {"specific_resistance_fOhm_m2": 1.17, "conductance_per_fOhm_m2": 0.4383, "perfect_crystal's_ballistic_conductance_per_fOhm_m2": {"lower Rh": 2.24, "upper NiSi": 0.564}, "percent_of_channels_reflected": {"lower Rh": 80.4, "upper NiSi": 22.2}, "percent_that_must_reflect_for_want_of_a_channel_at_the_same_wavevector_of_this_cell": {"lower Rh": 75.0, "upper NiSi": 0.0}, "change_in_the_resistance_on_every_other_k_point_percent": 1.3}}, "range_across_methods_as_percent_of_their_mean": 3.3, "what_it_adds_to_a_via_of_10_by_10_nm_in_r²SCAN_ohm": 11.6, "specific_resistance_if_the_join_scattered_every_electron_at_random_from_r²SCAN's_leads_fOhm_m2": 1.1}, "adhesion": {"lower Rh | upper NiSi": {"work_of_adhesion_J_m2": {"r²SCAN": 4.11, "PBEsol": 4.36, "RPBE": 3.36}, "work_functions_of_the_parted_faces_in_r²SCAN_eV": {"lower half": 5.15, "upper half": 4.83}}}, "other_low_forms": [{"r²SCAN_energy_over_the_given_form_J_m2": 0.016, "atoms_added_to_the_lower_and_the_upper_lead's_perfect_face": [0, 0], "r²SCAN_specific_resistance_fOhm_m2": 1.1}], "with_copper_for_comparison": {"Cu(111) | Rh(111)": {"specific_resistance_fOhm_m2": {"r²SCAN": 0.422, "PBEsol": 0.427, "LAK": 0.418}, "work_of_adhesion_J_m2": {"r²SCAN": 3.27, "PBEsol": 3.48, "RPBE": 2.46}}, "Cu(111) | NiSi(010)": {"specific_resistance_fOhm_m2": {"r²SCAN": 0.787, "PBEsol": 0.759, "LAK": 0.808}, "work_of_adhesion_J_m2": {"r²SCAN": 2.72, "PBEsol": 2.91, "RPBE": 2.0}}}, "bonds_and_charges_in_r²SCAN": {"lower Rh | upper NiSi": {"spacing_of_the_two_first_layers_A": 2.02, "their_ranges_of_heights_A": [0.48, 0.53], "pairs_of_the_two_materials": {"Rh-Si": {"shortest_A": 2.28, "within_3.04_A": {"per_nm2": 22.4, "mean_A": 2.44}}, "Rh-Ni": {"shortest_A": 2.44, "within_3.26_A": {"per_nm2": 23.8, "mean_A": 2.7}}}, "atoms_at_the_interface": {"lower Rh": {"Rh": {"atoms": 23, "mean_bader_charge_e": -0.26, "mean_hirshfeld_moment_muB": -0.01}}, "upper NiSi": {"Ni": {"atoms": 11, "mean_bader_charge_e": -0.31, "mean_hirshfeld_moment_muB": 0.0}, "Si": {"atoms": 11, "mean_bader_charge_e": 0.77, "mean_hirshfeld_moment_muB": 0.0}}}}, "the leads' deeper relaxed planes": {"lower Rh": {"Rh": {"atoms": 46, "mean_bader_charge_e": 0.0, "mean_hirshfeld_moment_muB": -0.06}}, "upper NiSi": {"Ni": {"atoms": 30, "mean_bader_charge_e": -0.51, "mean_hirshfeld_moment_muB": 0.0}, "Si": {"atoms": 30, "mean_bader_charge_e": 0.54, "mean_hirshfeld_moment_muB": 0.0}}}, "net_bader_charge_e_per_nm2": {"lower Rh": -4.3, "upper NiSi": 4.3}}, "notes": ["r²SCAN found moments of up to 0.3 μB in the stack and 0.4 μB in the lower half, counting the slab's far faces. The other methods' single points lost them, so those moments may be an artefact of r²SCAN."], "structure": {"about": "The relaxed slab. Its first 46 atoms and its next 60 are perfect crystal, which the lower and the upper lead continue.", "cell_A": [[11.6778, 0.0, 0.0], [-0.8837, 12.2543, 0.0], [0.0, 0.0, 35.0]], "atoms_A": [["Rh", 3.699, 4.967, 8.698], ["Rh", 6.161, 6.033, 8.698], ["Rh", 8.623, 7.099, 8.698], ["Rh", -0.593, 8.164, 8.698], ["Rh", 1.869, 9.23, 8.698], ["Rh", 4.33, 10.295, 8.698], ["Rh", 6.792, 11.361, 8.698], ["Rh", 10.138, 0.172, 8.698], ["Rh", 0.922, 1.238, 8.698], ["Rh", 3.384, 2.303, 8.698], ["Rh", 5.845, 3.369, 8.698], ["Rh", 8.307, 4.435, 8.698], ["Rh", 10.769, 5.5, 8.698], ["Rh", 1.553, 6.566, 8.698], ["Rh", 4.015, 7.631, 8.698], ["Rh", 6.477, 8.697, 8.698], ["Rh", 8.938, 9.763, 8.698], ["Rh", -0.278, 10.828, 8.698], ["Rh", 2.184, 11.894, 8.698], ["Rh", 5.53, 0.705, 8.698], ["Rh", 7.992, 1.771, 8.698], ["Rh", 10.453, 2.836, 8.698], ["Rh", 1.237, 3.902, 8.698], ["Rh", 4.624, 6.209, 6.5], ["Rh", 7.086, 7.275, 6.5], ["Rh", 9.548, 8.34, 6.5], ["Rh", 0.332, 9.406, 6.5], ["Rh", 2.793, 10.472, 6.5], ["Rh", 5.255, 11.537, 6.5], ["Rh", 8.601, 0.348, 6.5], ["Rh", 11.063, 1.414, 6.5], ["Rh", 1.847, 2.48, 6.5], ["Rh", 4.308, 3.545, 6.5], ["Rh", 6.77, 4.611, 6.5], ["Rh", 9.232, 5.676, 6.5], ["Rh", 0.016, 6.742, 6.5], ["Rh", 2.478, 7.808, 6.5], ["Rh", 4.94, 8.873, 6.5], ["Rh", 7.401, 9.939, 6.5], ["Rh", 9.863, 11.004, 6.5], ["Rh", 0.647, 12.07, 6.5], ["Rh", 3.993, 0.881, 6.5], ["Rh", 6.455, 1.947, 6.5], ["Rh", 8.916, 3.012, 6.5], ["Rh", -0.3, 4.078, 6.5], ["Rh", 2.162, 5.144, 6.5], ["Ni", -0.666, 12.046, 24.087], ["Ni", 9.206, 4.693, 24.087], ["Ni", 6.517, 9.595, 24.087], ["Ni", 4.712, 2.242, 24.087], ["Ni", 2.023, 7.144, 24.087], ["Ni", 8.437, 11.417, 24.087], ["Ni", 6.631, 4.064, 24.087], ["Ni", 3.942, 8.966, 24.087], ["Ni", 2.137, 1.613, 24.087], ["Ni", 11.126, 6.515, 24.087], ["Si", 0.195, 8.651, 24.087], ["Si", 10.067, 1.299, 24.087], ["Si", 7.378, 6.2, 24.087], ["Si", 4.689, 11.102, 24.087], ["Si", 2.884, 3.75, 24.087], ["Si", 8.723, 9.069, 24.087], ["Si", 6.917, 1.716, 24.087], ["Si", 4.228, 6.618, 24.087], ["Si", 1.539, 11.52, 24.087], ["Si", -0.266, 4.167, 24.087], ["Ni", 10.175, 8.407, 25.753], ["Ni", 8.37, 1.054, 25.753], ["Ni", 5.681, 5.956, 25.753], ["Ni", 2.992, 10.858, 25.753], ["Ni", 1.187, 3.505, 25.753], ["Ni", 7.6, 7.778, 25.753], ["Ni", 5.795, 0.425, 25.753], ["Ni", 3.106, 5.327, 25.753], ["Ni", 0.417, 10.229, 25.753], ["Ni", 10.289, 2.876, 25.753], ["Si", 9.89, 10.755, 25.753], ["Si", 8.084, 3.402, 25.753], ["Si", 5.395, 8.304, 25.753], ["Si", 3.59, 0.951, 25.753], ["Si", 0.901, 5.853, 25.753], ["Si", 6.74, 11.172, 25.753], ["Si", 4.934, 3.82, 25.753], ["Si", 2.245, 8.722, 25.753], ["Si", 0.44, 1.369, 25.753], ["Si", 9.429, 6.271, 25.753], ["Ni", -0.666, 12.046, 27.419], ["Ni", 9.206, 4.693, 27.419], ["Ni", 6.517, 9.595, 27.419], ["Ni", 4.712, 2.242, 27.419], ["Ni", 2.023, 7.144, 27.419], ["Ni", 8.437, 11.417, 27.419], ["Ni", 6.631, 4.064, 27.419], ["Ni", 3.942, 8.966, 27.419], ["Ni", 2.137, 1.613, 27.419], ["Ni", 11.126, 6.515, 27.419], ["Si", 0.195, 8.651, 27.419], ["Si", 10.067, 1.299, 27.419], ["Si", 7.378, 6.2, 27.419], ["Si", 4.689, 11.102, 27.419], ["Si", 2.884, 3.75, 27.419], ["Si", 8.723, 9.069, 27.419], ["Si", 6.917, 1.716, 27.419], ["Si", 4.228, 6.618, 27.419], ["Si", 1.539, 11.52, 27.419], ["Si", -0.266, 4.167, 27.419], ["Rh", 0.905, 1.223, 15.232], ["Rh", 3.372, 2.304, 15.25], ["Rh", 5.83, 3.321, 15.251], ["Rh", 8.259, 4.446, 15.236], ["Rh", 10.748, 5.488, 15.274], ["Rh", 1.505, 6.56, 15.263], ["Rh", 4.011, 7.657, 15.39], ["Rh", 6.519, 8.73, 15.128], ["Rh", 8.938, 9.802, 15.185], ["Rh", -0.264, 10.853, 15.204], ["Rh", 2.229, 11.935, 15.348], ["Rh", 5.568, 0.731, 15.46], ["Rh", 8.042, 1.759, 15.32], ["Rh", 10.424, 2.877, 15.524], ["Rh", 1.245, 3.864, 15.423], ["Rh", 3.666, 4.934, 15.329], ["Rh", 6.125, 5.96, 15.44], ["Rh", 8.617, 7.096, 15.354], ["Rh", 11.055, 8.143, 15.331], ["Rh", 1.889, 9.224, 15.609], ["Rh", 4.375, 10.298, 15.296], ["Rh", 6.838, 11.384, 15.248], ["Rh", 10.169, 0.163, 15.242], ["Rh", 1.845, 2.476, 13.074], ["Rh", 4.312, 3.547, 13.063], ["Rh", 6.753, 4.606, 13.081], ["Rh", 9.235, 5.67, 13.067], ["Rh", 0.012, 6.745, 13.078], ["Rh", 2.481, 7.807, 13.141], ["Rh", 4.937, 8.866, 13.042], ["Rh", 7.413, 9.96, 13.005], ["Rh", 9.882, 11.017, 12.996], ["Rh", 0.658, 12.078, 13.046], ["Rh", 4.011, 0.886, 13.067], ["Rh", 6.466, 1.941, 13.069], ["Rh", 8.924, 3.029, 13.089], ["Rh", -0.295, 4.076, 13.086], ["Rh", 2.151, 5.147, 13.096], ["Rh", 4.627, 6.221, 13.098], ["Rh", 7.093, 7.25, 13.052], ["Rh", 9.551, 8.35, 13.051], ["Rh", 0.355, 9.401, 13.097], ["Rh", 2.792, 10.474, 13.105], ["Rh", 5.262, 11.554, 13.088], ["Rh", 8.623, 0.371, 13.031], ["Rh", 11.059, 1.446, 13.081], ["Rh", 2.771, 3.728, 10.881], ["Rh", 5.23, 4.791, 10.875], ["Rh", 7.696, 5.848, 10.867], ["Rh", 10.157, 6.916, 10.877], ["Rh", 0.947, 7.985, 10.878], ["Rh", 3.396, 9.048, 10.893], ["Rh", 5.855, 10.122, 10.854], ["Rh", 8.335, 11.194, 10.839], ["Rh", 0.0, 0.009, 10.849], ["Rh", 2.469, 1.066, 10.866], ["Rh", 4.925, 2.131, 10.861], ["Rh", 7.386, 3.194, 10.867], ["Rh", 9.851, 4.258, 10.861], ["Rh", 0.628, 5.324, 10.87], ["Rh", 3.088, 6.387, 10.887], ["Rh", 5.549, 7.447, 10.865], ["Rh", 8.009, 8.519, 10.864], ["Rh", 10.488, 9.581, 10.857], ["Rh", 1.264, 10.65, 10.883], ["Rh", 3.723, 11.715, 10.882], ["Rh", 7.066, 0.534, 10.872], ["Rh", 9.533, 1.607, 10.867], ["Rh", 0.314, 2.667, 10.873], ["Ni", -0.86, 12.209, 17.396], ["Ni", 9.333, 4.582, 17.504], ["Ni", 6.011, 7.726, 17.298], ["Ni", 4.65, 2.175, 17.485], ["Ni", 2.232, 7.166, 17.603], ["Ni", 8.317, 11.301, 17.465], ["Ni", 6.63, 4.109, 17.495], ["Ni", 3.934, 9.169, 17.58], ["Ni", 2.115, 1.523, 17.442], ["Ni", 11.173, 6.513, 17.521], ["Si", 0.483, 8.544, 17.394], ["Si", 9.706, 1.378, 17.206], ["Si", 7.673, 6.118, 17.29], ["Si", 6.11, 10.071, 17.07], ["Si", 2.874, 3.736, 17.237], ["Si", 8.411, 8.626, 17.171], ["Si", 6.88, 1.779, 17.303], ["Si", 4.3, 6.162, 17.206], ["Si", 1.156, 11.135, 17.191], ["Si", -0.124, 4.179, 17.273], ["Ni", 10.206, 8.366, 19.179], ["Ni", 8.329, 1.073, 19.051], ["Ni", 5.709, 5.961, 19.094], ["Ni", 2.923, 10.933, 19.151], ["Ni", 1.228, 3.52, 19.045], ["Ni", 7.67, 7.685, 19.148], ["Ni", 5.758, 0.444, 19.056], ["Ni", 3.176, 5.278, 19.064], ["Ni", 0.403, 10.2, 19.132], ["Ni", 10.334, 2.842, 19.032], ["Si", 9.844, 10.825, 19.137], ["Si", 8.105, 3.409, 19.065], ["Si", 5.412, 8.367, 19.271], ["Si", 3.527, 1.004, 19.125], ["Si", 0.979, 5.865, 19.055], ["Si", 6.681, 11.182, 19.115], ["Si", 4.966, 3.792, 19.056], ["Si", 2.307, 8.756, 19.172], ["Si", 0.45, 1.369, 19.054], ["Si", 9.502, 6.215, 19.102], ["Ni", -0.708, 12.063, 20.778], ["Ni", 9.24, 4.658, 20.777], ["Ni", 6.518, 9.616, 20.819], ["Ni", 4.708, 2.248, 20.766], ["Ni", 2.049, 7.13, 20.79], ["Ni", 8.406, 11.431, 20.776], ["Ni", 6.642, 4.047, 20.754], ["Ni", 3.934, 8.995, 20.848], ["Ni", 2.104, 1.638, 20.797], ["Ni", 11.169, 6.476, 20.761], ["Si", 0.211, 8.622, 20.778], ["Si", 10.051, 1.327, 20.718], ["Si", 7.414, 6.153, 20.784], ["Si", 4.679, 11.143, 20.738], ["Si", 2.897, 3.756, 20.747], ["Si", 8.711, 9.065, 20.734], ["Si", 6.906, 1.705, 20.734], ["Si", 4.254, 6.6, 20.744], ["Si", 1.483, 11.552, 20.771], ["Si", -0.232, 4.128, 20.72], ["Ni", 10.176, 8.406, 22.414], ["Ni", 8.371, 1.069, 22.415], ["Ni", 5.697, 5.949, 22.434], ["Ni", 2.983, 10.874, 22.415], ["Ni", 1.196, 3.509, 22.428], ["Ni", 7.623, 7.772, 22.433], ["Ni", 5.794, 0.441, 22.431], ["Ni", 3.125, 5.327, 22.424], ["Ni", 0.408, 10.231, 22.437], ["Ni", 10.296, 2.879, 22.422], ["Si", 9.875, 10.751, 22.425], ["Si", 8.088, 3.398, 22.422], ["Si", 5.415, 8.282, 22.45], ["Si", 3.587, 0.958, 22.426], ["Si", 0.915, 5.835, 22.431], ["Si", 6.724, 11.203, 22.448], ["Si", 4.937, 3.82, 22.422], ["Si", 2.229, 8.732, 22.441], ["Si", 0.416, 1.382, 22.434], ["Si", 9.446, 6.261, 22.418], ["Si", 3.779, 11.616, 17.165], ["Ni", 10.349, 9.812, 17.233]]}, "run_times": ["r²SCAN relaxation of a bulk crystal, in our DFT code, 2 runs (1 to 8 atoms): 11 to 23 s each on 16 vCPUs (AMD EPYC).", "r²SCAN relaxation of the bulk crystals on their common plane lattice, in our DFT code (8 atoms): 192 s on 16 vCPUs (Intel Xeon).", "search for the stack's forms with the learned potentials PET-MAD-XS and PET-MAD, 4 runs (255 to 257 atoms): 1,586 to 3,248 s each on 16 vCPUs (AMD EPYC, Intel Xeon).", "r²SCAN relaxation of the stack, in our DFT code, 6 runs (254 to 259 atoms): 27 to 50 s each on one H100.", "r²SCAN single point of a strained bulk crystal, in our DFT code, 2 runs (1 to 8 atoms): 63 to 124 s each on 16 vCPUs (AMD EPYC, AMD EPYC 9755).", "r²SCAN single point, in our DFT code, 5 runs (115 to 257 atoms): 48 to 299 s each on one H100.", "r²SCAN relaxation of one of the parted halves, in our DFT code, 3 runs (115 to 140 atoms): 13 to 26 s each on one H100.", "PBEsol relaxation of a bulk crystal, in our DFT code, 2 runs (1 to 8 atoms): 10 to 32 s each on 16 vCPUs (AMD EPYC).", "PBEsol single point, in our DFT code, 3 runs (115 to 257 atoms): 26 to 53 s each on one H100.", "RPBE relaxation of a bulk crystal, in our DFT code, 2 runs (1 to 8 atoms): 8 to 24 s each on 16 vCPUs (AMD EPYC).", "RPBE single point, in our DFT code, 3 runs (115 to 257 atoms): 30 to 72 s each on one H100.", "PBEsol single point of a strained bulk crystal, in our DFT code (8 atoms): 38 s on 16 vCPUs (AMD EPYC).", "RPBE single point of a strained bulk crystal, in our DFT code (8 atoms): 38 s on 16 vCPUs (AMD EPYC).", "r²SCAN transmission in our DFT code, 2 runs (490 to 492 atoms): 470 to 491 s each on one H100.", "PBEsol transmission in our DFT code (492 atoms): 362 s on one H100.", "LAK transmission in our DFT code (492 atoms): 640 s on one H100."]}